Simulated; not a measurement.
{"formula": "CsAgGeF6", "space_group": "P312", "property": "effective masses", "method": {"name": "r²SCAN without spin–orbit coupling or phonons, as the bare bands' conductivity masses, averaged over each edge's carriers at 300 K", "program": "The DFT code and BoltzTraP2 26.3.1", "known_error": "We have no test on bands as narrow as its holes', whose masses depend strongly on the functional, and whose real carriers often hop as small polarons, while in our tests the electrons' masses of 12 semiconductors were 8% off HSE06's."}, "notes": ["A carrier's mass is the harmonic mean over directions.", "The distance to the next band is the least at one k-point, among the states within 0.1 eV of the edge.", "A density-of-states mass gives the effective density of states at 300 K, and can lie under the conductivity mass where a band isn't parabolic.", "Values are capped at 50 mₑ. A heavier mass is only rough, and the interpolation's noise can make it far too light.", "Coordinates of k are in the reciprocal axes of the conventional cell.", "The remaining notes are on the crystal's structure and ground state.", "r²SCAN puts Cu's and Ag's filled d levels too high, so such a compound's gap is typically 1 to 2 eV too narrow, and can close."], "values": {"electron_mass_mₑ": 0.65, "electron_masses_by_direction_mₑ": {"in the ab plane": 0.6, "along c": 0.76}, "electron_density_of_states_mass_mₑ": 0.64, "effective_density_of_conduction_states_at_300_K_per_cm3": 1.3e+19, "conduction_bottom_at": "Γ", "distance_to_the_next_conduction_band_eV": 3.47, "hole_mass_mₑ": 48, "hole_masses_by_direction_mₑ": {"in the ab plane": 32, "along c": "over 50"}, "hole_density_of_states_mass_mₑ": 36, "effective_density_of_valence_states_at_300_K_per_cm3": 5.4e+21, "valence_top_at": "near k = (0, 0, 0.27)", "distance_to_the_next_valence_band_eV": 0.0}, "structure": {"cell": {"a": 5.898, "c": 5.989}, "sites": [["Cs", "1a", 0, 0, 0], ["Ag", "1d", "1/3", "2/3", 0.5], ["Ge", "1f", "2/3", "1/3", 0.5], ["F", "6l", 0.4197, 0.0793, 0.6738]], "relaxed_in": "r²SCAN", "starting_structure": "a calculated one from the Alexandria database"}, "ground_state": {"method": "r²SCAN", "program": "dft", "energy_above_hull_meV_per_atom": 23, "magnetic_order": "none"}, "notes_on_the_results": {"notes": ["The valence band comes within 0.02 eV of its top at Γ too.", "Holes, whose edge lies at a point near k = (0, 0, 0.27): 32.3 mₑ in the ab plane and 3000 along c, with a harmonic mean of 48.2. Their band comes within 0.02 eV of that edge at Γ, where the gap counts as direct. Their density-of-states mass, with all bands and valleys, is 36.1 mₑ. Two bands meet at the edge, to within 5 meV."]}, "run_times": {"this_property": ["r²SCAN single point with band energies, 4 runs (9 atoms, 4×4×4 k-mesh): from 8 s (bands at 1 k-point) to 23 s (bands at 37 k-points) on 4 vCPUs (Intel Xeon), summing to 69 s.", "r²SCAN single point with band energies, 2 runs (9 atoms, 4×4×4 k-mesh, bands at 320 k-points): 12 to 21 s each on 16 vCPUs (Intel Xeon).", "BoltzTraP2, band interpolation and Boltzmann transport (9 atoms, 3 bands, 110 irreducible k-points): 4 s on 4 vCPUs (AMD EPYC).", "Together these used 14 vCPU-minutes."]}}